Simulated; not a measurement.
{"formula": "Cs3KMn2Cl8", "space_group": "P-3m1", "property": "orbital make-up of the electronic states", "method": {"name": "r²SCAN+U+rVV10 (U = 1.7 eV on Mn), with Löwdin's projections of the states", "program": "our DFT code", "known_error": "In our tests on eleven compounds of Cr to Ni, VASP's U, which acts on other orbitals than our DFT code's, gave the d states 1 to 9 points more of the valence edge, in one made the lowest empty state another band's, and moved the d states' centre up by up to 0.4 eV and the anion's p down by up to 0.6 in the five where those were compared, while another choice of orbitals often changes a share by 10 to 60% of itself."}, "notes": ["Our DFT code projects the states on free atoms' orbitals, made orthogonal by Löwdin's method, and our own script averages over energy, so counts and shares are approximate.", "A shell's centre is the mean energy of the middle 80% of its filled states, over all its element's atoms, and its marks are the means around their 10% and 90% points. Its count includes its share of the bonds, so a formally empty shell has one too.", "Energies are from the valence-band top, and states are counted down to −12 eV, or −17 for Cs 5p, K 3p and Cl 3p. A shell may have gaps between its marks, so its centre is a mean and needn't be a level. Weight in a distant band can pull a mark far out, and the centre too.", "The U lowers the filled states of the shell that it acts on and raises the empty ones, so these figures depend on its size.", "The shares of the highest filled and the lowest empty state are means over any states that are degenerate with them. Those within 0.3 eV can differ, since a flatter band nearby can outweigh that state.", "The empty d shell of Cs isn't projected on, so the other atoms' shares take in part of that weight.", "These states are calculated without spin–orbit coupling, which would split Cs 5p.", "The remaining notes are on the crystal's structure and ground state.", "In our tests on five chlorides and bromides, the gap in r²SCAN with a U was up to 1.5 eV too narrow.", "r²SCAN+U+rVV10 can choose the wrong magnetic order, or give one to a crystal that really has none."], "caution": "Some of these results are doubtful; see the notes after them.", "values": {"filled_shells": {"Cs 5p": {"electrons_per_atom": 6.0, "centre_eV": -6.76, "lower_mark_eV": -6.9, "upper_mark_eV": -6.6}, "K 3p": {"electrons_per_atom": 6.0, "centre_eV": -11.71, "lower_mark_eV": -11.9, "upper_mark_eV": -11.7}, "Mn 3d": {"electrons_per_atom": 5.2, "centre_eV": -2.25, "lower_mark_eV": -3.4, "upper_mark_eV": -0.2}, "Cl 3p": {"electrons_per_atom": 5.7, "centre_eV": -1.72, "lower_mark_eV": -3.2, "upper_mark_eV": -0.6}}, "shares_within_0.3_eV_of_the_valence_band_top_percent": {"Cl 3p": 62, "Mn 3d": 35, "the rest": 3}, "shares_within_0.3_eV_of_the_conduction_band_bottom_percent": {"Mn 3d": 33, "Cl 3p": 4, "the rest": 63}, "shares_of_the_highest_filled_state_percent": {"Cl 3p": 66, "Mn 3d": 33, "the rest": 1}, "shares_of_the_lowest_empty_state_percent": {"Mn 3d": 15, "Cl 3p": 2, "the rest": 83}}, "structure": {"cell": {"a": 7.47, "c": 9.747}, "sites": [["Cs", "1a", 0, 0, 0], ["Cs", "2d", "1/3", "2/3", 0.3821], ["K", "1b", 0, 0, 0.5], ["Mn", "2d", "1/3", "2/3", 0.8093], ["Cl", "2d", "1/3", "2/3", 0.0458], ["Cl", "6i", 0.1698, 0.8302, 0.6998]], "relaxed_in": "r²SCAN+U+rVV10 (U = 1.7 eV on Mn)", "starting_structure": "a calculated one from the Alexandria database"}, "ground_state": {"method": "r²SCAN+U+rVV10", "program": "our DFT code", "energy_above_hull_meV_per_atom": 66, "magnetic_order": "antiferromagnetic", "kind_of_order_is_decided_in_this_method": false}, "notes_on_the_results": {"notes": ["The highest energy at which Cs 5p holds most of the states is −6.55 eV, and the next band begins 2.90 eV above that. The highest energy at which K 3p holds most of the states is −11.65 eV, and the next band begins 4.70 eV above that.", "The rest of the states lies in shells that aren't named, such as most elements' outer s, or in no orbital, as between the atoms. At the conduction-band bottom it is so large that the named shells are a poor description. Most metals' empty p shells aren't projected on, so their neighbours' counts and shares take in part of that weight.", "The remaining notes are on the crystal's structure and ground state.", "The magnetic order is undecided, since the lowest states are too close to rank with confidence.", "The gap depends on the order: in r²SCAN+U+rVV10 and on the same k-points, another state, with a net moment of 10.0 μB per formula unit, has a gap that is 0.06 eV narrower."]}, "run_times": {"this_property": ["Our DFT code, r²SCAN+U+rVV10 single point with density of states (14 atoms, 48 k-points, 486-point k-mesh for the density of states, spin-polarised): 2.2 min on 16 vCPUs (Intel Xeon)."]}}